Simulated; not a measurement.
{"formula": "LiCdGaF6", "space_group": "P-31c", "property": "band gap", "method": {"name": "HSE06, without phonons or spin–orbit coupling, but for the values that name the coupling", "program": "dft"}, "notes": ["HSE06's band edges were sought on its k-mesh, at points where the ground state's bands lie at or near their edges, and where its own levels pointed to a narrower gap. So a place that symmetry doesn't fix is usually taken from those bands, and is only rough.", "Coordinates of k are in the reciprocal axes of the conventional cell."], "structure": {"cell": {"a": 5.065, "c": 9.536}, "sites": [["Li", "2c", "1/3", "2/3", 0.25], ["Cd", "2b", 0, 0, 0], ["Ga", "2d", "2/3", "1/3", 0.25], ["F", "12i", 0.0158, 0.3653, 0.639]], "relaxed_in": "r²SCAN", "starting_structure": "a calculated one from the Alexandria database"}, "values": {"band_gap_eV": 6.85, "gap_type": "indirect, but nearly direct", "valence_top_at": "near k = (0.28, 0.28, 0.38)", "conduction_bottom_at": "Γ", "least_direct_gap_eV": 6.87, "least_direct_gap_at": "Γ", "band_gap_with_spin_orbit_eV": 6.85}, "ground_state": {"method": "r²SCAN", "program": "dft", "energy_above_hull_meV_per_atom": 0, "band_gap_eV": 5.42, "magnetic_order": "none"}, "notes_on_the_results": {"notes": ["Spin–orbit coupling doesn't change the gap in r²SCAN on this structure, and so is taken not to change HSE06's."], "on_the_method": {"known_error": "In our tests on 19 halides to which it gave over 6 eV, HSE06 was 2 eV narrower than the measured gap on average."}}, "run_times": {"this_property": ["HSE06 single point with band energies (18 atoms, 32 k-points, bands at 2 k-points): 32 s on 16 vCPUs (Intel Xeon).", "r²SCAN+SOC single point with band energies (18 atoms, 48 k-points, with a search for the band edges over many further k-points): 16 s on 16 vCPUs (Intel Xeon).", "Together these used 13 vCPU-minutes.", "Of these, the runs added for a study of the band edges with spin–orbit coupling (methods run: r²SCAN+SOC) used 4.3 vCPU-minutes.", "A calculation may also rest on runs that weren't added for it."]}}